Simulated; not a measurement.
{"formula": "Ag7S2ClF2", "space_group": "Imm2", "property": "refractive index and optical absorption", "method": {"name": "r²SCAN by independent particles, moved to HSE06's gap, without excitons, local fields, phonons or spin–orbit coupling", "program": "dft", "known_error": "In our tests on 54 crystals with direct gaps over 1.2 eV, it missed the refractive index measured below the gap by 3% on average, while Abbe numbers were about a quarter too high, and absorption near the edge was often only half the measured."}, "notes": ["The onsets share the error of HSE06's gap. In our tests on 80 compounds of Cu or Ag, HSE06 missed the measured gap by 0.35 eV on average, and was usually too narrow.", "Coordinates of k are in the reciprocal axes of the conventional cell.", "The remaining notes are on the crystal's structure and ground state.", "r²SCAN puts Cu's and Ag's filled d levels too high, so such a compound's gap is typically 0.6 to 1.1 eV too narrow, and can close."], "caution": "Some of these results are doubtful; see the notes after them.", "structure": {"cell": {"a": 4.796, "b": 18.727, "c": 4.818}, "sites": [["Ag", "2a", 0, 0, 0], ["Ag", "4d", 0, 0.1118, 0.491], ["Ag", "4d", 0, 0.2843, 0.9729], ["Ag", "4d", 0, 0.3887, 0.4453], ["S", "4d", 0, 0.1303, 0.9909], ["Cl", "2b", 0, 0.5, 0.9706], ["F", "4d", 0, 0.2499, 0.4808]], "relaxed_in": "r²SCAN", "starting_structure": "a calculated one from the Alexandria database"}, "values": {"refractive_index_at_long_wavelengths": 2.5, "electronic_permittivity": 6.25, "refractive_index_at_589_nm": 2.87, "refractive_index_at_589_nm_by_polarisation": {"along a": 3.02, "along b": 2.56, "along c": 3.0}, "birefringence_at_long_wavelengths": 0.16, "birefringence_at_589_nm": 0.459, "abbe_number": null, "onset_of_direct_absorption_at_1_per_μm_eV": 2.03, "onset_above_band_gap_eV": 0.71, "onset_of_direct_absorption_at_10_per_μm_eV": 2.85, "direct_absorption_at_589_nm_per_μm": 3.6, "efficiency_of_an_ideal_solar_cell_0.5_μm_thick_by_direct_absorption_percent": 12.5}, "ground_state": {"method": "r²SCAN", "program": "dft", "energy_above_hull_meV_per_atom": 36, "magnetic_order": "none"}, "notes_on_the_results": {"notes": ["Every transition is moved up by 0.54 eV, which makes the least direct gap 2.03 eV, as in HSE06. The band gap in HSE06 is 1.32 eV, and without phonons nothing is absorbed between the two.", "The transition across r²SCAN's least direct gap, at the zone-boundary point k = (0.5, 0, 0.5), is allowed: its Kane energy 2|p|²/m is 1.61 eV, as a mean over polarisations (2.8 along a, 0.00 along b and 2.1 along c).", "Some polarisation reaches 1 per μm at 2.03 eV, and at 2.28 eV all of them do, a spread of 0.25 eV. By axis, it is first reached at 2.03 eV along a, 2.28 eV along b and 2.03 eV along c.", "Up to 9 eV, the mean ε₂, smoothed by 0.1 eV, has peaks of 7.1 at 4.4 eV and 5.6 at 6.2 eV.", "Light of 589 nm lies above the direct gap, so the index there is the real part of a complex one, which we haven't tested and which can change fast with the wavelength. The mean index rises by 0.1173 from 656 to 486 nm, for an Abbe number of 15.9, which doesn't count, since the crystal absorbs at or near those wavelengths.", "Sunlight (AM1.5G) offers 35.5 mA/cm² above the band gap of 1.32 eV, of which a film 500 nm thick on a mirror, with no reflection at its front, absorbs 13.7 by direct transitions. With only the radiative loss of a perfect absorber with that gap, a film's efficiency would be 12.5%. With so indirect a gap a real film also absorbs with a phonon's help, as silicon does, and could be far more efficient."]}, "run_times": {"this_property": ["HSE06 single point with band energies (12 atoms, 64 k-points, bands at 4 k-points): 81 s on 16 vCPUs (Intel Xeon).", "r²SCAN single point with independent-particle optics (12 atoms, 144 k-points, 127 bands, k·p interpolation between the k-points): 2.4 min on 4 vCPUs (Intel Xeon).", "r²SCAN single point with independent-particle optics (12 atoms, 144 k-points, 1 k-point for the optics, 17 empty bands): 66 s on 4 vCPUs (Intel Xeon).", "Together these used 35 vCPU-minutes."]}}